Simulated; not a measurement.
{"formula": "ScFe2", "space_group": "P6_3/mmc", "property": "relaxed structure and ground state", "method": {"name": "revPBE", "program": "dft", "in_general": "The crystal is relaxed with density functional theory in a plane-wave PAW code, using revPBE, a GGA functional, with spin. DFT starts from a learned potential's guess (PET-MAD or PET-OMat) where that lies near the starting structure, and from the starting structure too where the guess goes far. A few collinear magnetic orders are tried wherever a moment survives, and the relaxation keeps the starting symmetry unless such an order lowers it. All this is at 0 K, for perfectly ordered crystals, without zero-point energy, spin–orbit coupling, a Hubbard U or long-range dispersion forces."}, "values": {"volume_Å3_per_atom": 14.44, "density_g_per_cm3": 6.0, "formation_energy_eV_per_atom": -0.237, "band_gap_eV": 0.0, "magnetic_order": "ferromagnetic", "net_spin_moment_μB_per_formula_unit": 2.88, "largest_atomic_spin_moment_μB": 1.88}, "structure": {"cell": {"a": 4.962, "c": 8.129}, "sites": [["Sc", "4f", "1/3", "2/3", 0.0626], ["Fe", "2a", 0, 0, 0], ["Fe", "6h", 0.832, 0.664, 0.25]], "relaxed_in": "revPBE", "starting_structure": "a calculated one from the Materials Project", "before_relaxation": {"space_group": "P6_3/mmc", "cell": {"a": 4.988, "c": 8.138}, "sites": [["Sc", "4f", "1/3", "2/3", 0.0633], ["Fe", "2a", 0, 0, 0], ["Fe", "6h", 0.8331, 0.6662, 0.25]]}}, "notes_on_the_results": {"notes": ["Relaxed ScFe₂: space group P6_3/mmc, 12 atoms in the primitive cell, 14.44 Å³ per atom, 6.00 g/cm³", "Neighbours: Sc has 12 Fe at 2.91 Å and 4 Sc (3 at 3.04 and 1 at 3.05 Å). Fe1 has 6 Fe at 2.49 Å and 6 Sc at 2.91 Å [icosahedron]. Fe2 has 6 Fe (2 at 2.46, 2 at 2.49 and 2 at 2.50 Å) and 6 Sc at 2.91 Å [icosahedron].", "Formation energy: −0.237 eV per atom, from hcp Sc (space group P6_3/mmc, ferromagnetic in revPBE, unlike the real metal) and ferromagnetic bcc Fe (space group Im-3m).", "Magnetism: ferromagnetic, with a net moment of 2.88 μB per formula unit (μ₀M = 0.774 T). The moments within atomic spheres, whose radii are about 0.4 of each atom's shortest bond and so grow with it, are Sc −0.46, Fe1 1.86, Fe2 1.88 μB. The opposed moments on Sc are too small to count in the order's name, and over 0.5 μB they would make it ferrimagnetic.", "This is the lowest state found from 17 collinear starts. On the structure relaxed from parallel spins, rougher runs with fewer k-points give the states these energies in meV per Fe, by the share of pairs that are opposed: parallel, 0; none of Fe2–Fe2 at 2.46 Å, half of Fe1–Fe2 at 2.49 Å and none of Fe2–Fe2 at 2.50 Å, +69; 2/3 of Fe2–Fe2 at 2.46 Å, none of Fe1–Fe2 at 2.49 Å and none of Fe2–Fe2 at 2.50 Å, +72. With each relaxed and with the full k-points, the best other state lies 64 meV per Fe higher. The list leaves out further states, from +94 up.", "Band gap (revPBE): none, so it is a metal. The density of states at the Fermi level, averaged over about 0.1 eV, is 0.76 per eV per atom. Its spin polarisation is 15%, in favour of the majority spin."]}, "run_times": {"this_calculation": ["revPBE single point, 6 runs (12 atoms, spin-polarised): from 13 s (75 k-points) to 2.3 min (245 k-points, light settings) on 4 vCPUs (AMD EPYC), summing to 3.9 min.", "revPBE single point, 7 runs (spin-polarised, light settings): from 99 s (12 atoms, 245 k-points) to 5.0 min (24 atoms, 120 k-points) on 16 vCPUs, summing to 25 min.", "revPBE relaxation, 3 runs (12 atoms, 320 k-points, spin-polarised): from 15 s (7 steps) to 49 s (5 steps) on 16 vCPUs, summing to 84 s.", "revPBE single point, 9 runs (12 atoms): from 9 s (245 k-points, light settings) to 2.0 min (600 k-points, spin-polarised) on 4 vCPUs (AMD EPYC), summing to 6.0 min.", "revPBE single point, 3 runs (24 atoms, 120 k-points, spin-polarised, light settings): 10 to 21 s each on 16 vCPUs (AMD EPYC), summing to 42 s.", "revPBE single point with band energies (12 atoms, 600 k-points, bands at 125 k-points, spin-polarised): 14 s on 16 vCPUs (AMD EPYC).", "Together these used 7.8 vCPU-hours."]}}